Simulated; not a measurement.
{"material": "amorphous SiO₂/largely crystalline HfO₂ with an oxide layer of 50% Al and 50% Ba", "family": "dipole layers between amorphous silica and largely crystalline hafnia", "design": {"dopant": "Ba", "codopant": "Al", "share": 50}, "added_cations_1e14_per_cm2": {"Al": 3.63, "Ba": 3.63}, "method": "Learned potentials made this structure. NEP89 quenched the two films, and PET-MAD relaxed them, and then, with every mass set to 25 u, melted the middle of the stack at 5000 K, held it at 3200 K for 4.5 ps, cooled it to 1400 K in 9 ps and then to 100 K, and relaxed it. r²SCAN at 500 eV (PAW, Γ point, dipole correction) then relaxed it for up to 12 steps, towards 0.12 eV/Å. Atoms tagged 0 stayed where the potentials put them, and those tagged 2 moved as one body. The undoped stacks' and crystalline oxides' values were calculated beforehand in the DFT code, with the same PAW files. A threshold shift is the vacuum step of a blank, which is the same stack with a layer of HfO₂, less this stack's.", "check_against_measurements": "This method missed its check: for six elements, differences between mean shifts were 0.32 V off, where 0.25 was allowed and predicting no change gives 0.44. That supports a large change's direction, and not its size. The other quantities are unchecked. Measured with Al alone, in other stacks: +40 mV for each 10¹⁴/cm² (Suarez-Segovia et al., IEEE Electron Device Letters), and +0.12 V for 0.56 nm of its oxide (Zheng et al., IEEE Transactions on Electron Devices, 2022). No measured shift was compared for Ba.", "limits": "There is no silicon channel, gate metal or fixed charge, and the layer was put at the interface by hand. The potentials have no explicit long-range electrostatics. PET-MAD's energies favour large dipoles more than r²SCAN's do, so it probably exaggerates differences between layers. The slab's free faces can set its gap. The melt's height is fixed by an assumed volume for each oxide, which the added thickness mostly repeats.", "note": "This is one small glass. Its step scatters from glass to glass by 0.6 to 1.2 V, depending on the layer, so only the mean of many is a prediction. A state's shares are as the DFT code divides it among the atoms, and another division would give other shares.", "zero_of_the_shifts": "The blank only adds HfO₂ to HfO₂, which should shift nothing, yet its vacuum step lies 0.26 ± 0.05 V from that of the stack with no layer, for an unknown cause. So the zero of these shifts is unsure by about that much, and those from the blank were mostly more negative than the measured ones.", "threshold_shift_of_all_cells_V": {"mean": -0.695, "standard_error": 0.081, "cells": 128, "mean_from_the_stack_with_no_layer": -0.43}, "r2SCAN": {"vacuum_step_hafnia_less_silica_eV": -2.096, "slab_gap_eV": 2.444, "highest_filled_state_shares": {"Si": 0.06, "O": 0.94, "Hf": 0.0, "Al": 0.0, "Ba": 0.0}, "lowest_empty_state_shares": {"Si": 0.0, "O": 0.4, "Hf": 0.59, "Al": 0.0, "Ba": 0.01}, "threshold_shift_V": 0.013, "largest_force_left_eV_per_angstrom": 0.069, "dopants": {"Al": {"effective_coordination_number": 4.19, "oxygen_bond_angstrom": 1.783, "share_of_its_oxygens_on_Si": 0.53, "share_of_its_oxygens_on_Hf": 0.53}, "Ba": {"effective_coordination_number": 6.07, "oxygen_bond_angstrom": 2.74, "share_of_its_oxygens_on_Si": 0.75, "share_of_its_oxygens_on_Hf": 0.33}}, "Si_O_Si_bridges": 41, "oxygens_on_one_Si": 14, "O_O_bonds": 0}, "structure_from_the_learned_potentials": {"cell_angstrom": [10.5, 10.5, 29.0], "elements": "Si Si Si O O Si O Si O O O O O Si O Si O Si O O O Si O O Si O O O O O Si Si Si O Si Si O Si O O O O Si O Si O O O O O Si Si O O O Si Si O O O Si O O Si O O O O O O O O Hf O O O Hf O O O O O O O O O O O Hf Hf O O O O Hf O Hf Hf Hf Hf Hf O O O O Hf O Hf O Hf Hf O O O O Hf O O Hf O Hf Hf Hf O O Hf Hf O Hf Hf O O O O Hf O O O O O O O O O O Al Al Ba O O O O Ba O O O Al Al O O Ba Ba", "tags": "100000100111101010100010000011111100110000011010001111111110111101101000122212212212222111111221112121211212122211211122211221112212212111221221111111111111111111", "positions_angstrom": [[3.848, 6.257, 11.916], [4.351, 6.326, 8.816], [2.448, 8.462, 7.968], [2.838, 4.144, 6.127], [7.627, 9.33, 5.27], [5.653, 1.527, 7.717], [4.779, 1.027, 8.989], [7.677, 0.293, 5.964], [6.146, 0.677, 6.398], [8.121, 6.808, 14.706], [7.131, 8.515, 11.11], [3.778, 6.493, 10.321], [2.543, 6.327, 12.829], [7.079, 5.138, 6.07], [7.977, 0.725, 12.344], [1.261, 4.443, 6.377], [2.988, 3.658, 9.925], [0.442, 7.311, 6.318], [2.793, 0.507, 10.613], [1.574, 8.473, 6.584], [0.241, 3.421, 5.576], [9.214, 2.897, 5.892], [0.289, 7.263, 14.169], [8.537, 1.519, 5.233], [8.112, 7.9, 5.9], [5.745, 7.101, 8.658], [7.882, 7.853, 7.521], [10.353, 6.924, 7.769], [0.5, 3.302, 10.266], [10.246, 1.902, 12.149], [0.255, 7.305, 9.36], [8.683, 1.831, 11.398], [8.461, 7.618, 10.906], [0.561, 6.145, 10.34], [7.291, 6.694, 8.51], [4.309, 4.074, 6.806], [4.98, 9.866, 11.354], [5.87, 8.732, 12.078], [3.362, 9.729, 8.315], [4.557, 2.524, 7.118], [8.149, 4.062, 5.508], [8.451, 0.153, 7.382], [8.473, 1.536, 8.25], [9.63, 8.374, 10.109], [3.18, 0.691, 9.018], [7.405, 5.312, 7.662], [1.44, 8.446, 9.227], [3.285, 7.091, 7.882], [7.002, 2.208, 8.32], [9.685, 7.836, 5.465], [3.978, 0.564, 11.768], [9.207, 7.637, 13.882], [7.945, 6.408, 9.951], [4.393, 4.674, 11.983], [8.894, 7.051, 12.354], [1.434, 3.795, 16.362], [0.565, 3.316, 11.893], [8.898, 1.292, 9.824], [4.976, 4.846, 14.816], [4.376, 4.826, 8.24], [3.521, 3.409, 11.412], [5.027, 7.327, 12.408], [2.187, 3.13, 12.339], [1.592, 3.325, 9.097], [0.984, 4.418, 7.997], [2.07, 1.81, 8.497], [3.37, 0.314, 13.213], [9.368, 2.627, 7.49], [8.026, 3.252, 11.531], [7.318, 6.586, 5.335], [1.026, 5.926, 5.74], [5.529, 4.662, 5.88], [0.912, 9.765, 19.404], [3.762, 6.291, 21.944], [6.25, 1.044, 23.703], [3.762, 9.79, 21.946], [6.412, 2.906, 19.637], [6.292, 6.291, 21.746], [1.045, 6.287, 21.768], [4.911, 4.298, 20.065], [6.249, 4.542, 23.701], [3.45, 1.037, 23.764], [5.435, 1.001, 20.09], [8.689, 8.039, 23.767], [1.004, 4.537, 23.724], [6.249, 8.047, 23.696], [9.019, 2.784, 21.952], [8.07, 2.452, 18.442], [6.467, 9.449, 19.56], [0.964, 8.276, 16.286], [5.08, 8.002, 20.143], [10.175, 4.419, 20.095], [0.402, 3.584, 17.668], [6.291, 9.798, 21.742], [2.301, 6.288, 23.347], [7.35, 0.614, 15.385], [0.653, 6.441, 19.478], [8.943, 4.34, 18.227], [10.137, 1.036, 22.247], [7.173, 0.939, 17.319], [7.542, 9.789, 23.331], [2.802, 10.198, 19.409], [1.046, 9.789, 21.766], [4.629, 5.713, 18.156], [10.351, 8.156, 20.203], [2.301, 2.786, 23.347], [7.873, 5.006, 16.75], [10.134, 4.535, 22.249], [5.588, 10.125, 17.836], [7.542, 6.288, 23.334], [2.301, 9.788, 23.348], [9.018, 9.786, 21.95], [7.178, 7.61, 18.73], [2.974, 2.602, 19.021], [6.294, 2.787, 21.744], [1.085, 2.974, 19.678], [0.746, 10.257, 17.444], [5.6, 2.296, 17.839], [7.542, 2.785, 23.333], [3.449, 8.038, 23.763], [4.88, 4.54, 22.228], [4.35, 6.058, 16.162], [5.965, 6.26, 19.582], [1.046, 2.782, 21.765], [3.765, 2.789, 21.948], [7.926, 7.004, 16.75], [4.0, 0.906, 18.473], [2.105, 4.958, 19.5], [4.879, 8.042, 22.225], [4.882, 1.04, 22.227], [1.456, 7.836, 18.266], [1.005, 8.039, 23.724], [8.688, 4.535, 23.765], [9.66, 6.212, 18.199], [10.135, 8.038, 22.249], [7.395, 4.727, 19.551], [0.21, 1.154, 19.972], [8.011, 10.298, 18.69], [1.006, 1.04, 23.724], [8.692, 1.034, 23.766], [1.418, 2.311, 15.676], [9.019, 6.288, 21.955], [3.448, 4.54, 23.762], [3.344, 0.771, 16.598], [6.343, 9.291, 13.512], [3.544, 4.355, 18.703], [7.743, 10.347, 13.811], [0.878, 9.864, 12.404], [2.956, 4.211, 16.915], [0.097, 4.566, 12.77], [2.829, 7.321, 15.832], [4.515, 2.135, 11.706], [3.976, 2.622, 14.674], [1.144, 4.91, 15.257], [5.907, 7.291, 16.259], [9.127, 9.249, 13.804], [1.085, 5.719, 13.666], [1.617, 0.643, 16.191], [1.496, 9.804, 15.066], [9.507, 8.181, 16.422], [4.411, 9.314, 15.226], [7.189, 4.869, 13.091]]}, "structure_after_r2SCAN": {"cell_angstrom": [10.5, 10.5, 29.0], "elements": "Si Si Si O O Si O Si O O O O O Si O Si O Si O O O Si O O Si O O O O O Si Si Si O Si Si O Si O O O O Si O Si O O O O O Si Si O O O Si Si O O O Si O O Si O O O O O O O O Hf O O O Hf O O O O O O O O O O O Hf Hf O O O O Hf O Hf Hf Hf Hf Hf O O O O Hf O Hf O Hf Hf O O O O Hf O O Hf O Hf Hf Hf O O Hf Hf O Hf Hf O O O O Hf O O O O O O O O O O Al Al Ba O O O O Ba O O O Al Al O O Ba Ba", "tags": "100000100111101010100010000011111100110000011010001111111110111101101000122212212212222111111221112121211212122211211122211221112212212111221221111111111111111111", "positions_angstrom": [[3.824, 6.134, 11.886], [4.351, 6.326, 8.816], [2.448, 8.462, 7.968], [2.838, 4.144, 6.127], [7.627, 9.33, 5.27], [5.653, 1.527, 7.717], [4.771, 1.031, 8.988], [7.677, 0.293, 5.964], [6.146, 0.677, 6.398], [8.041, 6.542, 14.615], [7.114, 8.349, 11.101], [3.762, 6.466, 10.314], [2.535, 6.134, 12.823], [7.079, 5.138, 6.07], [8.149, 0.417, 12.269], [1.261, 4.443, 6.377], [3.002, 3.562, 9.903], [0.442, 7.311, 6.318], [2.761, 0.468, 10.561], [1.574, 8.473, 6.584], [0.241, 3.421, 5.576], [9.214, 2.897, 5.892], [0.238, 6.943, 14.188], [8.537, 1.519, 5.233], [8.112, 7.9, 5.9], [5.745, 7.101, 8.658], [7.882, 7.853, 7.521], [10.353, 6.924, 7.769], [0.502, 3.223, 10.223], [10.291, 1.752, 12.08], [0.273, 7.279, 9.357], [8.719, 1.642, 11.38], [8.473, 7.493, 10.897], [0.62, 6.151, 10.35], [7.291, 6.694, 8.51], [4.309, 4.074, 6.806], [4.957, 9.744, 11.256], [5.833, 8.617, 12.015], [3.362, 9.729, 8.315], [4.557, 2.524, 7.118], [8.149, 4.062, 5.508], [8.451, 0.153, 7.382], [8.473, 1.536, 8.25], [9.617, 8.31, 10.124], [3.17, 0.695, 8.977], [7.405, 5.312, 7.662], [1.43, 8.454, 9.225], [3.285, 7.091, 7.882], [7.002, 2.208, 8.32], [9.685, 7.836, 5.465], [3.944, 0.428, 11.706], [9.181, 7.373, 13.863], [7.971, 6.314, 9.913], [4.418, 4.577, 11.891], [8.906, 6.873, 12.313], [1.382, 3.37, 16.215], [0.579, 3.175, 11.84], [8.93, 1.211, 9.787], [4.92, 4.484, 14.704], [4.376, 4.826, 8.24], [3.531, 3.294, 11.39], [4.965, 7.239, 12.414], [2.195, 3.026, 12.307], [1.597, 3.291, 9.063], [0.984, 4.418, 7.997], [2.059, 1.79, 8.428], [3.338, 0.092, 13.133], [9.368, 2.627, 7.49], [7.951, 2.993, 11.588], [7.318, 6.586, 5.335], [1.026, 5.926, 5.74], [5.529, 4.662, 5.88], [0.822, 9.289, 19.244], [3.684, 5.8, 21.798], [6.171, 0.554, 23.557], [3.684, 9.299, 21.799], [6.335, 2.448, 19.504], [6.213, 5.8, 21.6], [0.966, 5.796, 21.621], [4.824, 3.812, 19.933], [6.17, 4.051, 23.554], [3.371, 0.546, 23.618], [5.351, 0.525, 19.951], [8.611, 7.548, 23.62], [0.925, 4.046, 23.577], [6.171, 7.556, 23.55], [8.94, 2.293, 21.806], [8.005, 1.991, 18.339], [6.392, 8.973, 19.41], [0.909, 7.893, 16.143], [5.002, 7.522, 20.005], [10.088, 3.928, 19.947], [0.33, 3.121, 17.506], [6.213, 9.307, 21.596], [2.222, 5.797, 23.2], [7.384, 0.383, 15.299], [0.574, 5.975, 19.334], [8.864, 3.875, 18.058], [10.058, 0.545, 22.1], [7.12, 0.501, 17.224], [7.464, 9.298, 23.185], [2.712, 9.725, 19.269], [0.967, 9.298, 21.62], [4.554, 5.237, 18.041], [10.265, 7.677, 20.068], [2.222, 2.296, 23.2], [7.827, 4.566, 16.574], [10.055, 4.045, 22.103], [5.526, 9.676, 17.695], [7.463, 5.798, 23.187], [2.222, 9.297, 23.201], [8.94, 9.296, 21.804], [7.115, 7.142, 18.619], [2.89, 2.129, 18.889], [6.215, 2.296, 21.598], [0.991, 2.488, 19.522], [0.72, 9.846, 17.286], [5.522, 1.848, 17.716], [7.463, 2.294, 23.186], [3.371, 7.547, 23.617], [4.802, 4.05, 22.081], [4.276, 5.655, 16.07], [5.89, 5.791, 19.441], [0.968, 2.291, 21.618], [3.686, 2.298, 21.802], [7.884, 6.573, 16.658], [3.917, 0.43, 18.346], [2.018, 4.482, 19.358], [4.801, 7.551, 22.079], [4.803, 0.549, 22.08], [1.362, 7.383, 18.143], [0.926, 7.548, 23.578], [8.609, 4.044, 23.618], [9.562, 5.747, 18.085], [10.056, 7.547, 22.102], [7.309, 4.263, 19.384], [0.118, 0.67, 19.831], [7.945, 9.827, 18.585], [0.927, 0.549, 23.577], [8.613, 0.544, 23.619], [1.394, 1.906, 15.499], [8.941, 5.797, 21.808], [3.37, 4.049, 23.615], [3.286, 0.328, 16.473], [6.307, 9.188, 13.444], [3.46, 3.881, 18.571], [7.786, 10.112, 13.747], [0.796, 9.654, 12.202], [2.902, 3.753, 16.791], [0.06, 4.405, 12.701], [2.756, 6.911, 15.742], [4.5, 2.0, 11.717], [4.09, 2.199, 14.675], [1.085, 4.55, 15.186], [5.834, 6.869, 16.189], [9.125, 8.981, 13.842], [1.091, 5.458, 13.643], [1.574, 0.238, 16.013], [1.474, 9.397, 14.901], [9.453, 7.772, 16.389], [4.322, 8.877, 15.062], [7.073, 4.698, 12.992]]}, "run_times": ["melt and quench of 2 cells with the learned potential PET-MAD, 64 runs (162 atoms): 2,515 to 5,271 s each on 4 vCPUs (AMD EPYC, Intel Xeon).", "r²SCAN relaxation, 128 runs (162 atoms): 84 to 915 s each on 16 vCPUs (AMD EPYC, Intel Xeon).", "HSE06 single point, 4 runs (162 atoms): 379 to 1,149 s each on 16 vCPUs (AMD EPYC, Intel Xeon)."]}